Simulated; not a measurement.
{"material": "amorphous Ti₀.₆Al₀.₄O₁.₈ on Ge", "family": "amorphous insulators on silicon, germanium and other cubic channels", "design": {"channel": "Ge", "host": "Ti", "guest": "Al", "share": 0.4, "nitrogen": 0}, "what": "one cell of amorphous Ti₀.₆Al₀.₄O₁.₈", "formula": "Al16Ti24O72", "method": "Quenched from the melt with the learned potential PET-MAD, which also gave the vibrations, and relaxed with its cell in r²SCAN (our DFT code). The gap with vibrations is from one snapshot, so its difference from the gap at rest is noisy. A gap is at Γ. It passes over one filled level for every 20 anions, and up to as many empty ones that are spread over fewer than ten atoms. The optical permittivity is from r²SCAN in VASP.", "check_against_measurements": {"summary": "This method failed its check, against internal photoemission from one group on 12 channels and photoemission from seven groups on silicon. Between channels, a change in the insulator's conduction edge over the channel's valence edge was 0.68 eV off (root mean square), where 0.5 was allowed and predicting no change gives 0.70. A change of insulator was 0.69 eV off for electrons, against 0.64, and 0.87 for holes, against 0.92. Without silica, both were about twice as far off as predicting no change. Against internal photoemission, the conduction edges of insulators other than silica lay 0.5 eV too low on silicon, on average, and 0.5 eV too high on germanium. Barriers for holes were 0.7 eV too high on average, and Al₂O₃'s and HfO₂'s on silicon 0.9 to 2.3 eV too high. Nine of the alloy channels weren't compared, SiGe among them. The channel's gap, which the barrier for electrons subtracts, is unchecked, as are the density, the permittivity and the bonds.", "properties": {}}, "caveats": ["By our own rule, a cell is partly crystallised if its cations' strongest Bragg peak is over half a perfect crystal's. Glassy ones have 0.15 to 0.4 of it, and some lie between.", "The hybrid's gaps of these glasses can miss those of real films by about 2 eV either way. Silica's is 9.9 eV against a measured 8.9 (Afanas'ev and Stesmans, 2000)."], "quench_ps": 13.8, "partly_crystallised": false, "density_g_cm3": 3.337, "optical_permittivity_zz": 4.101, "gap_ev": {"r2scan": 3.328, "hse06": 4.432, "dielectric_dependent_pbe0": 5.105, "dielectric_dependent_pbe0_with_vibrations": 4.868}, "cations": {"Al": {"anions_around": 4.562, "median_bond_angstrom": 1.795}, "Ti": {"anions_around": 5.583, "median_bond_angstrom": 1.934}}, "largest_force_left_ev_angstrom": 0.035, "structure_from_learned_potential": {"lattice_angstrom": [[11.179, 0.0, 0.0], [0.0, 11.179, 0.0], [0.0, 0.0, 11.179]], "sites_fractional": [["Al", 0.2628, 0.5384, 0.786], ["O", 0.5111, 0.3856, 0.0648], ["Ti", 0.8115, 0.5962, 0.0769], ["O", 0.5409, 0.2487, 0.8647], ["Ti", 0.7263, 0.3713, 0.4192], ["Al", 0.3804, 0.6777, 0.5708], ["Al", 0.9304, 0.4709, 0.6035], ["O", 0.7186, 0.2008, 0.0461], ["O", 0.594, 0.1561, 0.6664], ["O", 0.8076, 0.2972, 0.3005], ["O", 0.4289, 0.1398, 0.4818], ["Ti", 0.2904, 0.056, 0.3984], ["Ti", 0.4688, 0.2934, 0.5817], ["O", 0.3979, 0.0348, 0.7809], ["O", 0.9219, 0.2894, 0.9778], ["O", 0.9485, 0.781, 0.9015], ["O", 0.5523, 0.9431, 0.6232], ["Ti", 0.5083, 0.2095, 0.3259], ["O", 0.3575, 0.9233, 0.0274], ["Al", 0.6145, 0.4492, 0.1635], ["O", 0.2093, 0.063, 0.1205], ["O", 0.3881, 0.9669, 0.284], ["Al", 0.044, 0.7699, 0.2003], ["Ti", 0.8867, 0.3186, 0.1577], ["O", 0.5927, 0.3884, 0.658], ["O", 0.4379, 0.8052, 0.8234], ["O", 0.1938, 0.4352, 0.3282], ["O", 0.1498, 0.294, 0.5367], ["O", 0.0483, 0.7829, 0.5144], ["O", 0.9632, 0.0455, 0.4622], ["Ti", 0.6668, 0.7027, 0.4268], ["Ti", 0.1418, 0.3121, 0.7168], ["O", 0.0326, 0.1785, 0.6708], ["O", 0.1857, 0.9391, 0.8556], ["O", 0.5454, 0.1287, 0.1794], ["Ti", 0.959, 0.0502, 0.2936], ["Al", 0.5963, 0.0776, 0.526], ["O", 0.7367, 0.7372, 0.0164], ["Ti", 0.0516, 0.6655, 0.9519], ["O", 0.6483, 0.6007, 0.1687], ["O", 0.5951, 0.0437, 0.3728], ["O", 0.2106, 0.0565, 0.5597], ["Ti", 0.554, 0.2365, 0.0276], ["Al", 0.9037, 0.4045, 0.8717], ["O", 0.7628, 0.4316, 0.1026], ["O", 0.0291, 0.9426, 0.6626], ["Al", 0.1054, 0.6528, 0.4542], ["Ti", 0.6877, 0.5137, 0.7223], ["Ti", 0.8399, 0.1369, 0.9507], ["Ti", 0.6513, 0.9736, 0.2406], ["O", 0.2583, 0.6176, 0.4895], ["Al", 0.169, 0.199, 0.2027], ["O", 0.2182, 0.9061, 0.4036], ["O", 0.318, 0.8261, 0.6099], ["Ti", 0.3729, 0.1754, 0.8355], ["Ti", 0.2558, 0.4383, 0.0125], ["Al", 0.4959, 0.8698, 0.9584], ["O", 0.7533, 0.0268, 0.5655], ["Ti", 0.1948, 0.9342, 0.0102], ["O", 0.6125, 0.6106, 0.8179], ["O", 0.3871, 0.6096, 0.7126], ["O", 0.4005, 0.1615, 0.0053], ["O", 0.7059, 0.5433, 0.4125], ["O", 0.1904, 0.4025, 0.8717], ["O", 0.3435, 0.1841, 0.2695], ["O", 0.7612, 0.1438, 0.8081], ["O", 0.1256, 0.7915, 0.0637], ["O", 0.8031, 0.0206, 0.2516], ["O", 0.0177, 0.9133, 0.2474], ["O", 0.9786, 0.436, 0.1972], ["O", 0.8201, 0.9766, 0.0029], ["O", 0.1009, 0.6589, 0.2955], ["O", 0.6136, 0.2471, 0.4658], ["O", 0.2113, 0.4568, 0.6613], ["Ti", 0.1671, 0.889, 0.5555], ["O", 0.7542, 0.3882, 0.8175], ["O", 0.9923, 0.0728, 0.9036], ["Ti", 0.8032, 0.8519, 0.9099], ["Ti", 0.0822, 0.0559, 0.7786], ["O", 0.0398, 0.522, 0.5054], ["O", 0.202, 0.1803, 0.8174], ["O", 0.1413, 0.138, 0.3538], ["O", 0.7876, 0.7945, 0.4982], ["O", 0.8069, 0.8968, 0.7372], ["O", 0.9905, 0.4001, 0.7386], ["O", 0.3611, 0.5398, 0.9202], ["O", 0.1531, 0.5534, 0.0742], ["O", 0.388, 0.3891, 0.4842], ["O", 0.5255, 0.6956, 0.5049], ["O", 0.3657, 0.2799, 0.7023], ["Al", 0.11, 0.5145, 0.224], ["Ti", 0.6744, 0.002, 0.7327], ["O", 0.5738, 0.9121, 0.1005], ["O", 0.824, 0.5724, 0.6657], ["O", 0.2139, 0.3214, 0.1133], ["O", 0.927, 0.6784, 0.1455], ["Al", 0.6596, 0.2673, 0.7604], ["O", 0.9153, 0.5456, 0.947], ["Al", 0.6082, 0.7473, 0.1244], ["Al", 0.4216, 0.9013, 0.7032], ["Ti", 0.3868, 0.0466, 0.1485], ["Al", 0.4649, 0.6504, 0.8635], ["O", 0.8329, 0.3658, 0.5363], ["O", 0.1459, 0.641, 0.8329], ["O", 0.6249, 0.9292, 0.8701], ["O", 0.999, 0.1821, 0.1879], ["Al", 0.0821, 0.1484, 0.5173], ["O", 0.5, 0.7183, 0.0129], ["O", 0.5735, 0.3588, 0.2861], ["Ti", 0.225, 0.4364, 0.4849], ["Ti", 0.8723, 0.9164, 0.5725], ["O", 0.6466, 0.8028, 0.2808]]}, "structure_after_r2scan": {"lattice_angstrom": [[10.655, 0.018, -0.187], [0.018, 11.237, 0.068], [-0.187, 0.068, 11.36]], "sites_fractional": [["Al", 0.2684, 0.5288, 0.7894], ["O", 0.4717, 0.3888, 0.0723], ["Ti", 0.8213, 0.5772, 0.0796], ["O", 0.5501, 0.2605, 0.8739], ["Ti", 0.729, 0.378, 0.4159], ["Al", 0.3765, 0.6749, 0.5785], ["Al", 0.9298, 0.4711, 0.6063], ["O", 0.7369, 0.192, 0.0582], ["O", 0.5956, 0.1627, 0.6695], ["O", 0.8077, 0.2976, 0.2966], ["O", 0.4286, 0.1416, 0.4806], ["Ti", 0.2921, 0.0574, 0.394], ["Ti", 0.4669, 0.3003, 0.5787], ["O", 0.4121, 0.0382, 0.7906], ["O", 0.9349, 0.2846, 0.9733], ["O", 0.9532, 0.7777, 0.8931], ["O", 0.5467, 0.9486, 0.6272], ["Ti", 0.5106, 0.2136, 0.3265], ["O", 0.3531, 0.9394, 0.0216], ["Al", 0.5925, 0.4568, 0.1601], ["O", 0.2044, 0.0665, 0.1207], ["O", 0.4129, 0.9743, 0.2793], ["Al", 0.0562, 0.7742, 0.1897], ["Ti", 0.8627, 0.3092, 0.149], ["O", 0.5836, 0.3928, 0.6668], ["O", 0.4327, 0.8072, 0.8287], ["O", 0.1655, 0.4335, 0.3266], ["O", 0.1362, 0.2952, 0.5339], ["O", 0.0415, 0.7894, 0.4999], ["O", 0.9588, 0.0389, 0.4587], ["Ti", 0.6628, 0.7008, 0.4309], ["Ti", 0.152, 0.3059, 0.7131], ["O", 0.0336, 0.1699, 0.6697], ["O", 0.1973, 0.9325, 0.8402], ["O", 0.5496, 0.1392, 0.1808], ["Ti", 0.9538, 0.0438, 0.2911], ["Al", 0.593, 0.0808, 0.5328], ["O", 0.7469, 0.7336, 0.0274], ["Ti", 0.0559, 0.6615, 0.9526], ["O", 0.657, 0.5972, 0.1712], ["O", 0.6103, 0.0678, 0.3798], ["O", 0.2115, 0.0564, 0.5508], ["Ti", 0.5599, 0.2482, 0.0355], ["Al", 0.9155, 0.4006, 0.8708], ["O", 0.7278, 0.4129, 0.0808], ["O", 0.0335, 0.9372, 0.6596], ["Al", 0.0982, 0.6573, 0.4455], ["Ti", 0.6816, 0.5193, 0.7299], ["Ti", 0.8587, 0.1286, 0.9627], ["Ti", 0.6298, 0.9678, 0.2532], ["O", 0.2552, 0.6179, 0.488], ["Al", 0.1616, 0.1996, 0.2006], ["O", 0.2318, 0.9063, 0.3988], ["O", 0.3144, 0.8233, 0.6145], ["Ti", 0.3793, 0.1796, 0.8351], ["Ti", 0.2762, 0.43, 0.0187], ["Al", 0.4925, 0.8744, 0.9625], ["O", 0.7557, 0.0329, 0.5774], ["Ti", 0.1761, 0.9473, 0.9953], ["O", 0.6244, 0.6189, 0.8327], ["O", 0.393, 0.6076, 0.7176], ["O", 0.4087, 0.1687, 0.0062], ["O", 0.7108, 0.5454, 0.4119], ["O", 0.219, 0.3865, 0.8706], ["O", 0.3383, 0.1856, 0.2684], ["O", 0.7708, 0.1411, 0.8208], ["O", 0.137, 0.7996, 0.0563], ["O", 0.793, 0.0046, 0.2509], ["O", 0.0222, 0.9124, 0.2422], ["O", 0.9415, 0.457, 0.173], ["O", 0.8346, 0.9683, 0.005], ["O", 0.0998, 0.66, 0.2902], ["O", 0.6101, 0.2659, 0.4708], ["O", 0.2145, 0.4535, 0.6593], ["Ti", 0.1669, 0.8908, 0.546], ["O", 0.7601, 0.3893, 0.814], ["O", 0.0264, 0.0524, 0.9267], ["Ti", 0.8016, 0.8448, 0.9159], ["Ti", 0.0854, 0.0477, 0.7789], ["O", 0.0321, 0.5295, 0.5046], ["O", 0.2037, 0.171, 0.821], ["O", 0.1318, 0.1382, 0.35], ["O", 0.7801, 0.7977, 0.5014], ["O", 0.8077, 0.8938, 0.74], ["O", 0.9975, 0.3974, 0.7382], ["O", 0.3668, 0.5457, 0.9244], ["O", 0.1638, 0.5485, 0.0734], ["O", 0.38, 0.3931, 0.481], ["O", 0.5246, 0.6909, 0.5139], ["O", 0.3552, 0.2702, 0.6948], ["Al", 0.0933, 0.5175, 0.2118], ["Ti", 0.6773, 0.0035, 0.7391], ["O", 0.5801, 0.9166, 0.1022], ["O", 0.8176, 0.5711, 0.6612], ["O", 0.2038, 0.3219, 0.1134], ["O", 0.9496, 0.6751, 0.1215], ["Al", 0.6659, 0.2683, 0.7648], ["O", 0.9142, 0.5401, 0.9432], ["Al", 0.6164, 0.7473, 0.1284], ["Al", 0.4163, 0.9043, 0.7111], ["Ti", 0.3841, 0.0529, 0.1422], ["Al", 0.4675, 0.6566, 0.8707], ["O", 0.8395, 0.3613, 0.5338], ["O", 0.1431, 0.6251, 0.8326], ["O", 0.6279, 0.9263, 0.874], ["O", 0.9836, 0.1769, 0.1794], ["Al", 0.074, 0.1481, 0.5146], ["O", 0.4987, 0.7244, 0.0193], ["O", 0.5695, 0.3651, 0.283], ["Ti", 0.2076, 0.4385, 0.4814], ["Ti", 0.872, 0.9151, 0.5767], ["O", 0.6336, 0.7963, 0.2869]]}, "run_times": ["r²SCAN and HSE06 on the channel's crystal in our DFT code (8 atoms): 44 s on 16 vCPUs (Intel Xeon).", "melt, quench and vibrations of the glass with PET-MAD, 6 runs (112 atoms): 2,667 to 2,996 s each on 4 vCPUs (AMD EPYC).", "r²SCAN relaxation of the glass in our DFT code, 6 runs (112 atoms): 187 to 575 s each on 16 vCPUs (AMD EPYC, Intel Xeon).", "levels of the glass in our DFT code, once with HSE06 and twice with dielectric-dependent PBE0, 6 runs (112 atoms): 313 to 1,207 s each on 16 vCPUs (AMD EPYC, Intel Xeon).", "melt and quench of the insulator on the channel with PET-MAD, 10 runs (244 atoms): 1,110 to 1,631 s each on 16 vCPUs (AMD EPYC, Intel Xeon).", "r²SCAN relaxation of the stack in our DFT code, 10 runs (244 atoms): 225 to 374 s each on 16 vCPUs (AMD EPYC, Intel Xeon)."]}